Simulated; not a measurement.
{"formula": "Ca3Ga2Ge2", "space_group": "C2/m", "property": "electric field gradients and quadrupole couplings", "method": {"name": "r²SCAN", "program": "dft", "known_error": "In our tests on 74 crystals, 83 quadrupole couplings of various elements lay typically 10% from the measured ones, and within 25% four times in five, though small ones can be far off."}, "notes": ["The gradients are for atoms at rest. Vzz is the tensor's principal value of largest size. A coupling is the size of eQVzz/h, for the isotope's tabulated quadrupole moment Q (Stone, IAEA, INDC(NDS)-0833, 2021). A site's number counts its element's sites in the structure's order."], "caution": "Some of these results are doubtful; see the notes after them.", "values": {"sites": {"Ca1": {"Vzz_1e21_V_per_m2": 1.5, "asymmetry": 0.82, "isotope": "43Ca", "quadrupole_coupling_size_MHz": 1.48, "highest_NQR_line_MHz": 0.295}, "Ca2": {"Vzz_1e21_V_per_m2": -1.55, "asymmetry": 0.09, "isotope": "43Ca", "quadrupole_coupling_size_MHz": 1.53, "highest_NQR_line_MHz": 0.327}, "Ga": {"Vzz_1e21_V_per_m2": 1.36, "asymmetry": 0.97, "Vzz_axis": "at 75° to its shortest bond (to Ge)", "isotope": "69Ga", "quadrupole_coupling_size_MHz": 5.63, "highest_NQR_line_MHz": 3.22}, "Ge": {"Vzz_1e21_V_per_m2": 10.2, "asymmetry": 0.33, "isotope": "73Ge", "quadrupole_coupling_size_MHz": 48.4, "highest_NQR_line_MHz": 8.0}}}, "structure": {"cell": {"a": 10.997, "b": 4.342, "c": 7.799, "beta": 115.15}, "sites": [["Ca", "2a", 0, 0, 0], ["Ca", "4i", 0.1792, 0, 0.6315], ["Ga", "4i", 0.3089, 0, 0.0651], ["Ge", "4i", 0.4714, 0, 0.6515]], "relaxed_in": "r²SCAN", "starting_structure": "a calculated one from the Alexandria database"}, "ground_state": {"method": "r²SCAN", "program": "dft", "energy_above_hull_meV_per_atom": 57, "magnetic_order": "none"}, "notes_on_the_results": {"notes": ["By Löwdin's projections, Ga's p orbital along the axis of Vzz holds 0.91 electrons, and the two across it 0.78 each on average. These counts move charge from anions to cations, so they compare only between sites with like neighbours, and to about 0.03 electron. In our tests an imbalance of under 0.2 electron followed the gradient poorly.", "At Ca1, Ca2 and Ge, a coarser mesh of k-points may change the gradient by up to a quarter, or by 0.04 × 10²¹ V/m² where it is small.", "Where the asymmetry is near 1, Vzz's sign and axis say little.", "The remaining notes are on the crystal's structure and ground state.", "The crystal lies 57 meV per atom above another structure of this formula, one built by analogy with a form of Ca₃Al₂Ge₂, in space group Immm."]}, "run_times": {"this_property": ["r²SCAN single point with electric field gradients, 2 runs (7 atoms): 16 s (1,152 k-points) and 27 s (2,700 k-points) on 16 vCPUs (AMD EPYC).", "r²SCAN single point (7 atoms, 525 k-points): 12 s on 16 vCPUs (AMD EPYC).", "Together these used 15 vCPU-minutes."]}}